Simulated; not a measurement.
{"series": "A metal's adatom takes a ligand from the terrace and desorbs (the element that it takes: Br; the atoms of that element that it already has: 4; its other ligands, which are O atoms: 0; the atoms of that element on the cell's terrace: 1)", "what_changes": "the metal and its face", "about": "These values are gathered from the members' own records, and the series may have further members that aren't given here. A pair of members is compared in the methods that have both. The methods disagree on it if two put it in opposite orders, each by more than any stated margin, and it's otherwise too close to tell if one is within that margin. Signs are counted likewise. A percentage is null where the mean size is within the margin. Agreement between methods doesn't show that they're right.", "quantities": [{"quantity": "the reaction energy of the ligand's uptake, to the lowest adsorbed product found, in eV", "methods_and_checks": ["Plane-wave PAW DFT on slabs in the DFT code, with no zero-point terms. A learned potential proposed the structures, r²SCAN+rVV10 converged them, and any other method is a single point on those. This sort of step hasn't been checked against measurements. In a related check of 14 measured bonds of H, O, Cl and I atoms to metals, r²SCAN+rVV10 overbound by a mean 12% (28% in the four with a halogen), where RPBE erred by 5%. RPBE has no dispersion term, so can put a state that dispersion binds, as it does a large adsorbed molecule, far too high. The methods' agreement is therefore also counted without it."], "members": [{"member": "Nb on Nb(110)", "note": "Its own record lists a doubt. One of its adsorbed product's ligands still sits in a hollow of the terrace.", "r²SCAN+rVV10": 0.94, "rev-vdW-DF2": 0.85, "RPBE": 0.65}, {"member": "Ta on Ta(110)", "note": "Its own record lists a doubt. One of its adsorbed product's ligands still sits in a hollow of the terrace.", "r²SCAN+rVV10": 0.74, "rev-vdW-DF2": 0.73, "RPBE": 0.5}, {"member": "W on W(110)", "note": "Its own record lists a doubt. One of its adsorbed product's ligands still sits in a hollow of the terrace.", "r²SCAN+rVV10": 1.19, "rev-vdW-DF2": 1.14, "RPBE": 1.0}], "agreement": {"margin": 0.03, "all methods but RPBE": {"on_each_member's_sign": {"agree": 3, "disagree": 0}, "on_each_pair's_order": {"agree": 3, "disagree": 0}}, "all methods": {"on_each_member's_sign": {"agree": 3, "disagree": 0}, "on_each_pair's_order": {"agree": 3, "disagree": 0}}, "rev-vdW-DF2 against r²SCAN+rVV10": {"on_each_member's_sign": {"agree": 3, "disagree": 0}, "on_each_pair's_order": {"agree": 3, "disagree": 0}, "mean_difference": -0.05, "mean_absolute_difference_as_percent_of_the_mean_size": 5.2, "mean_absolute_difference_in_changes_between_members_as_percent_of_their_mean_size": 17.8}, "RPBE against r²SCAN+rVV10": {"on_each_member's_sign": {"agree": 3, "disagree": 0}, "on_each_pair's_order": {"agree": 3, "disagree": 0}, "mean_difference": -0.24, "mean_absolute_difference_as_percent_of_the_mean_size": 25.1, "mean_absolute_difference_in_changes_between_members_as_percent_of_their_mean_size": 22.2}}}, {"quantity": "the desorption energy of the lowest adsorbed product found, in eV", "methods_and_checks": ["Plane-wave PAW DFT on slabs in the DFT code, with no zero-point terms. A learned potential proposed the structures, r²SCAN+rVV10 converged them, and any other method is a single point on those. This sort of step hasn't been checked against measurements. In a related check of 14 measured bonds of H, O, Cl and I atoms to metals, r²SCAN+rVV10 overbound by a mean 12% (28% in the four with a halogen), where RPBE erred by 5%. RPBE has no dispersion term, so can put a state that dispersion binds, as it does a large adsorbed molecule, far too high. The methods' agreement is therefore also counted without it."], "members": [{"member": "Nb on Nb(110)", "note": "Its own record lists a doubt. One of its adsorbed product's ligands still sits in a hollow of the terrace.", "r²SCAN+rVV10": 7.67, "rev-vdW-DF2": 6.73, "RPBE": 4.54}, {"member": "Ta on Ta(110)", "note": "Its own record lists a doubt. One of its adsorbed product's ligands still sits in a hollow of the terrace.", "r²SCAN+rVV10": 6.75, "rev-vdW-DF2": 5.68, "RPBE": 3.46}, {"member": "W on W(110)", "note": "Its own record lists a doubt. One of its adsorbed product's ligands still sits in a hollow of the terrace.", "r²SCAN+rVV10": 6.7, "rev-vdW-DF2": 6.09, "RPBE": 3.82}], "agreement": {"margin": 0.03, "all methods but RPBE": {"on_each_member's_sign": {"agree": 3, "disagree": 0}, "on_each_pair's_order": {"agree": 2, "disagree": 1}}, "all methods": {"on_each_member's_sign": {"agree": 3, "disagree": 0}, "on_each_pair's_order": {"agree": 2, "disagree": 1}}, "rev-vdW-DF2 against r²SCAN+rVV10": {"on_each_member's_sign": {"agree": 3, "disagree": 0}, "on_each_pair's_order": {"agree": 2, "disagree": 1}, "mean_difference": -0.873, "mean_absolute_difference_as_percent_of_the_mean_size": 12.4, "mean_absolute_difference_in_changes_between_members_as_percent_of_their_mean_size": 47.4}, "RPBE against r²SCAN+rVV10": {"on_each_member's_sign": {"agree": 3, "disagree": 0}, "on_each_pair's_order": {"agree": 2, "disagree": 1}, "mean_difference": -3.1, "mean_absolute_difference_as_percent_of_the_mean_size": 44.0, "mean_absolute_difference_in_changes_between_members_as_percent_of_their_mean_size": 42.3}}}, {"quantity": "the reaction energy, to the product in the gas, in eV", "methods_and_checks": ["Plane-wave PAW DFT on slabs in the DFT code, with no zero-point terms. A learned potential proposed the structures, r²SCAN+rVV10 converged them, and any other method is a single point on those. This sort of step hasn't been checked against measurements. In a related check of 14 measured bonds of H, O, Cl and I atoms to metals, r²SCAN+rVV10 overbound by a mean 12% (28% in the four with a halogen), where RPBE erred by 5%. RPBE has no dispersion term, so can put a state that dispersion binds, as it does a large adsorbed molecule, far too high. The methods' agreement is therefore also counted without it."], "members": [{"member": "Nb on Nb(110)", "note": "Its own record lists a doubt. One of its adsorbed product's ligands still sits in a hollow of the terrace.", "r²SCAN+rVV10": 8.61, "rev-vdW-DF2": 7.58, "RPBE": 5.19}, {"member": "Ta on Ta(110)", "note": "Its own record lists a doubt. One of its adsorbed product's ligands still sits in a hollow of the terrace.", "r²SCAN+rVV10": 7.48, "rev-vdW-DF2": 6.4, "RPBE": 3.96}, {"member": "W on W(110)", "note": "Its own record lists a doubt. One of its adsorbed product's ligands still sits in a hollow of the terrace.", "r²SCAN+rVV10": 7.89, "rev-vdW-DF2": 7.23, "RPBE": 4.82}], "agreement": {"margin": 0.03, "all methods but RPBE": {"on_each_member's_sign": {"agree": 3, "disagree": 0}, "on_each_pair's_order": {"agree": 3, "disagree": 0}}, "all methods": {"on_each_member's_sign": {"agree": 3, "disagree": 0}, "on_each_pair's_order": {"agree": 3, "disagree": 0}}, "rev-vdW-DF2 against r²SCAN+rVV10": {"on_each_member's_sign": {"agree": 3, "disagree": 0}, "on_each_pair's_order": {"agree": 3, "disagree": 0}, "mean_difference": -0.923, "mean_absolute_difference_as_percent_of_the_mean_size": 11.6, "mean_absolute_difference_in_changes_between_members_as_percent_of_their_mean_size": 37.2}, "RPBE against r²SCAN+rVV10": {"on_each_member's_sign": {"agree": 3, "disagree": 0}, "on_each_pair's_order": {"agree": 3, "disagree": 0}, "mean_difference": -3.34, "mean_absolute_difference_as_percent_of_the_mean_size": 41.7, "mean_absolute_difference_in_changes_between_members_as_percent_of_their_mean_size": 39.8}}}]}